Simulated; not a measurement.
{"formula": "La3NbO7", "space_group": "Cmcm", "property": "surface energy and band edges", "of": {"face": "(1 0 1)", "termination": "half a plane of O, with O at 0.59 Å and O at 0.83 Å beneath it as cut"}, "method": {"name": "r²SCAN on a slab, with HSE06 for the band edges that are marked so", "program": "dft", "known_error": "In our tests on ten faces, ionisation energies were on average 0.4 eV off in HSE06 and 0.8 in r²SCAN, and up to 1.1 and 1.7 too low (MgO), and seven faces' affinities 0.3 and 0.4 eV off on average, and up to 0.9 and 1.2; the surface energy is untested."}, "notes": ["The cut leaves half of one plane on each side, and a face that ends in a whole plane can have very different values.", "The cut breaks 13.6 La–O (2.44 to 2.72 Å) and 1.9 Nb–O (2.01 Å) bonds per nm², for the two new faces together.", "The slab is bare and stoichiometric. A learned potential (PET-OMat) chose its cut and starting positions, from which r²SCAN relaxed it, with its middle held. A reconstruction may have been missed.", "The remaining notes are on the crystal's structure and ground state.", "A measured crystal that otherwise matches it is reported with a distortion to a lower symmetry, which the calculated one lacks.", "In a wide-gap oxide of Ti, V, Nb, Ta, Mo or W, the gap in r²SCAN is typically 0 to 15% below the measured edge of absorption, by our tests."], "caution": "Some of these results are doubtful; see the notes after them.", "values": {"surface_energy_J_per_m2": 0.83, "ionisation_energy_eV": 5.98, "electron_affinity_eV": 2.64, "ionisation_energy_hse06_eV": 6.65, "electron_affinity_hse06_eV": 2.3, "gap_at_face_eV": 3.35, "tensile_surface_stress_averaged_over_directions_N_per_m": 0.9, "outer_atoms_move_out_from_slab_middle_A": {"O": -0.42}}, "structure": {"cell": {"a": 11.194, "b": 7.56, "c": 7.785}, "sites": [["La", "4a", 0, 0, 0], ["La", "8g", 0.2257, 0.3004, 0.25], ["Nb", "4b", 0, 0.5, 0], ["O", "4c", 0, 0.435, 0.25], ["O", "8g", 0.1301, 0.0254, 0.25], ["O", "16h", 0.1244, 0.3149, 0.534]], "relaxed_in": "r²SCAN", "starting_structure": "a calculated one from the Materials Project", "slab": {"atoms": 132, "thickness_A": 19.2, "surface_cell": {"a": 7.56, "b": 13.63, "gamma": 90.0}}}, "ground_state": {"method": "r²SCAN", "program": "dft", "energy_above_hull_meV_per_atom": 0, "magnetic_order": "none"}, "notes_on_the_results": {"notes": ["Relaxing moves O atoms by up to 1.4 Å, so the values are of a face that has rearranged, and may no longer end as it was cut.", "The surface stress isn't converged with thickness: a thinner slab gives 1.2 N/m."]}, "run_times": {"this_property": ["The learned potential PET-OMat, first guess at the structure, which DFT may not use (22 atoms): 10 s on 4 vCPUs (Intel Xeon).", "The learned potential PET-OMat, screening and relaxations of candidate slabs, 3 runs (at most 128 atoms): from 2.0 min (1 face) to 8.6 min (13 faces) on 16 vCPUs, summing to 13 min.", "r²SCAN relaxation in a fixed cell, 6 runs (cell with vacuum): from 2.1 min (44 atoms, 9 k-points, 6 steps) to 52 min (132 atoms, 6 k-points, 15 steps) on 16 vCPUs, summing to 95 min.", "r²SCAN single point, 10 runs (cell with vacuum): from 17 s (44 atoms, 4 k-points) to 2.2 min (132 atoms, 6 k-points) on 16 vCPUs (AMD EPYC), summing to 8.9 min.", "r²SCAN single point, 4 runs: from 9 s (22 atoms, 36 k-points) to 23 s (22 atoms, 48 k-points) on 4 vCPUs, summing to 64 s.", "r²SCAN single point with band energies, 3 runs (cell with vacuum): from 83 s (66 atoms, 9 k-points, bands at 13 k-points) to 14 min (132 atoms, 6 k-points, bands at 17 k-points) on 16 vCPUs, summing to 18 min.", "r²SCAN single point with band energies (22 atoms, 3×3×3 k-mesh, bands at 1 k-point): 7 s on 4 vCPUs (AMD EPYC).", "HSE06 single point with band energies (22 atoms, 3×3×3 k-mesh, bands at 5 k-points): 3.5 min on 16 vCPUs (Intel Xeon).", "HSE06 single point (88 atoms, 2 k-points, cell with vacuum): 44 min on 32 vCPUs (AMD EPYC).", "HSE06 single point, 2 runs (44 atoms, 4 k-points, cell with vacuum): 7.5 to 12 min each on 16 vCPUs (AMD EPYC).", "Together these used 66 vCPU-hours.", "These runs were for 3 cuts of its faces together."]}}